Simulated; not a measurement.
{"formula": "Li2ZnGe", "space_group": "F-43m", "property": "relaxed structure and ground state", "method": {"name": "HSEsol", "program": "dft", "in_general": "The crystal is relaxed with density functional theory in a plane-wave PAW code, using HSEsol, a hybrid of PBEsol with a quarter of exact exchange at short range, with spin. DFT starts from a learned potential's guess (PET-MAD or PET-OMat) where that lies near the starting structure, and from the starting structure too where the guess goes far. A few collinear magnetic orders are tried wherever a moment survives, and the relaxation keeps the starting symmetry unless such an order lowers it. All this is at 0 K, for perfectly ordered crystals, without zero-point energy, spin–orbit coupling, a Hubbard U or long-range dispersion forces. Here r²SCAN relaxes each crystal first and searches its magnetic orders. HSEsol then relaxes it again on a coarser k-mesh, and its energy is corrected to the usual mesh by the change that r²SCAN shows between the two. In HSE06, where we tested it, that leaves an error of about 2 meV per atom in an insulator, and up to 20 in a metal. Where both functionals give a crystal no moments and a gap of over 0.15 eV, and r²SCAN shows that the coarser mesh displaces its structure, that is corrected in the same way.", "caveats": ["HSEsol keeps HSE06's screening length, which HSE06's authors chose partly by its agreement with 13 solids' measured band gaps, and this crystal may have been among them."]}, "values": {"volume_Å3_per_atom": 13.92, "density_g_per_cm3": 4.53, "formation_energy_eV_per_atom": -0.365, "band_gap_eV": 0.38, "least_direct_gap_eV": 1.38, "magnetic_order": "none"}, "structure": {"cell": {"a": 6.061}, "sites": [["Li", "4a", 0, 0, 0], ["Li", "4c", 0.25, 0.25, 0.25], ["Zn", "4b", 0.5, 0.5, 0.5], ["Ge", "4d", 0.75, 0.75, 0.75]], "relaxed_in": "HSEsol", "starting_structure": "a measured one from the Crystallography Open Database", "before_relaxation": {"space_group": "F-43m", "cell": {"a": 6.114}, "sites": [["Li", "4a", 0, 0, 0], ["Li", "4c", 0.25, 0.25, 0.25], ["Zn", "4b", 0.5, 0.5, 0.5], ["Ge", "4d", 0.75, 0.75, 0.75]]}}, "measured": ["Measured at an unlisted temperature: a = 6.114 Å (Solid State Sciences 8, 208, 2006; COD 1528672). The relaxed volume is 2.6% smaller."], "notes_on_the_results": {"notes": ["Relaxed Li₂ZnGe: space group F-43m, 4 atoms in the primitive cell, 13.92 Å³ per atom, 4.53 g/cm³", "Neighbours: Li1 has 4 Li at 2.62 Å, 4 Ge at 2.62 Å and 6 Zn at 3.03 Å. Li2 has 4 Zn at 2.62 Å, 4 Li at 2.62 Å and 6 Ge at 3.03 Å. Zn has 10 Li (4 at 2.62 and 6 at 3.03 Å) and 4 Ge at 2.62 Å. Ge has 10 Li (4 at 2.62 and 6 at 3.03 Å) and 4 Zn at 2.62 Å.", "Formation energy: −0.365 eV per atom, from bcc Li (space group Im-3m), hcp Zn (space group P6_3/mmc) and Ge (space group Fd-3m).", "Magnetism: no moments.", "r²SCAN had relaxed the crystal to 14.18 Å³ per atom.", "Band gap (HSEsol): 0.38 eV, indirect, from Γ to X. The least direct gap is 1.38 eV, at Γ. On this structure r²SCAN's gap is 0.30 eV, and its least direct gap is 1.10 eV."]}, "run_times": {"this_calculation": ["r²SCAN single point, 7 runs (4 atoms): from 2 s (6×6×6 k-mesh, light settings) to 3 s (5×5×5 k-mesh) on 4 vCPUs (AMD EPYC), summing to 20 s.", "r²SCAN relaxation (4 atoms, 7×7×7 k-mesh, 4 steps): 3 s on 4 vCPUs (AMD EPYC).", "HSEsol relaxation (4 atoms, 5×5×5 k-mesh, 4 steps): 37 s on 16 vCPUs (AMD EPYC).", "r²SCAN single point with band energies, 2 runs (4 atoms, 7×7×7 k-mesh): 2 s (bands at 12 k-points) and 4 s (bands at 83 k-points) on 4 vCPUs (AMD EPYC).", "HSEsol single point with band energies (4 atoms, 7×7×7 k-mesh, bands at 3 k-points): 43 s on 16 vCPUs (AMD EPYC).", "Together these used 23 vCPU-minutes."]}}